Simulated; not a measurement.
{"formula": "Pd(IO3)2", "space_group": "Pbca", "property": "relaxed structure and ground state", "method": {"name": "PBE", "program": "VASP 6.6.1", "in_general": "The crystal is relaxed with density functional theory in VASP, a plane-wave PAW code, using PBE, a GGA functional, with spin. DFT starts from a learned potential's guess (PET-MAD or PET-OMat) where that lies near the starting structure, and from the starting structure too where the guess goes far. A few collinear magnetic orders are tried wherever a moment survives, and the relaxation keeps the starting symmetry unless such an order lowers it. All this is at 0 K, for perfectly ordered crystals, without zero-point energy, spin–orbit coupling, a Hubbard U or long-range dispersion forces. VASP gives the energies, forces and stresses, and our own optimiser moves the atoms and the cell, with the stress corrected for the finite cutoff."}, "structure": {"cell": {"a": 6.536, "b": 6.661, "c": 14.494}, "sites": [["Pd", "4a", 0, 0, 0], ["I", "8c", 0.0817, 0.0961, 0.356], ["O", "8c", 0.0665, 0.6795, 0.6075], ["O", "8c", 0.201, 0.023, 0.4675], ["O", "8c", 0.205, 0.7128, 0.2961]], "relaxed_in": "PBE", "starting_structure": "a measured one from the Crystallography Open Database", "before_relaxation": {"space_group": "Pbca", "cell": {"a": 5.839, "b": 6.037, "c": 15.071}, "sites": [["Pd", "4a", 0, 0, 0], ["I", "8c", 0.0369, 0.0905, 0.3486], ["O", "8c", 0.1213, 0.6716, 0.6045], ["O", "8c", 0.1838, 0.0044, 0.448], ["O", "8c", 0.2449, 0.7341, 0.2859]]}}, "values": {"volume_Å3_per_atom": 17.53, "density_g_per_cm3": 4.8, "formation_energy_eV_per_atom": -0.274, "band_gap_eV": 1.2, "least_direct_gap_eV": 1.28, "magnetic_order": "none"}, "measured": ["Measured at an unlisted temperature: a = 5.839 Å, b = 6.037 Å and c = 15.071 Å (Sun et al., Inorganic Chemistry, 2010; COD 4316838). The relaxed volume is 18.8% larger. In the measured cell, the relaxed fractional coordinates put the farthest atom 0.33 Å from its measured place."], "notes_on_the_results": {"notes": ["Relaxed Pd(IO₃)₂: space group Pbca, 36 atoms in the primitive cell, 17.53 Å³ per atom, 4.80 g/cm³", "Neighbours: Pd has 4 O (2 at 2.01 and 2 at 2.02 Å) [PdO₄ square, angles 86 to 94°]. I has 3 O (1 at 1.82 and 2 at 1.86 Å) [IO₃ trigonal pyramid]. O1 has 1 I at 1.86 Å and 1 Pd at 2.01 Å (I–O–Pd 126°). O2 has 1 I at 1.86 Å and 1 Pd at 2.02 Å (I–O–Pd 129°). O3 has 1 I at 1.82 Å.", "The strongest bonds, judged by their lengths, form layers, and the shortest contact between those is O–O at 2.97 Å.", "Formation energy: −0.274 eV per atom, from fcc Pd (space group Fm-3m, ferromagnetic in PBE, unlike the real metal), solid I₂ (space group Cmce) and O₂ molecules.", "Magnetism: no moments survive from a start with parallel spins.", "Band gap (PBE): 1.20 eV, indirect, from the zone-boundary point k = (0.5, 0.5, 0.5) to a point near k = (0, 0.22, 0). The least direct gap is 1.28 eV, at a point near k = (0, 0.17, 0). Here k is in the reciprocal axes of the conventional cell."]}, "run_times": {"this_calculation": ["The learned potential PET-MAD, first guess at the structure, which DFT may not use (36 atoms): 17 s on 4 vCPUs (Intel Xeon).", "VASP, PBE single point (36 atoms, 12 k-points, spin-polarised, light settings): 2.1 min on 32 vCPUs (Intel Xeon).", "The learned potential PET-OMat, finite-difference Hessian to precondition DFT's relaxation, 3 runs (36 atoms): 11 to 13 s each on 4 vCPUs, summing to 35 s.", "VASP, PBE relaxation, 3 runs (36 atoms): from 3.2 min (8 k-points, 3 steps) to 13 min (12 k-points, 12 steps) on 32 vCPUs (AMD EPYC), summing to 23 min.", "VASP, PBE single point with band energies (36 atoms, 18 k-points, bands at 67 k-points): 22 min on 32 vCPUs (AMD EPYC).", "Together these used 25 vCPU-hours."]}}